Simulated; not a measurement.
{"formula": "Fr2KScBr6", "space_group": "Fm-3m", "property": "spin–orbit splittings at the band edges", "method": {"name": "r²SCAN with spin–orbit coupling", "program": "dft", "known_error": "In our tests on 11 semiconductors with no atom heavier than tellurium, r²SCAN's split-off energies were typically 5% under the measured ones (in Carrier and Wei, arXiv:cond-mat/0403409), while its gaps are usually too narrow, and its spin splittings have had only one test against measurement (Sakano et al., arXiv:1205.3005)."}, "notes": ["The bands, and so the gap, were made self-consistent with spin–orbit coupling, with no atom moved.", "The crystal has an inversion, which with time reversal keeps every level twofold, so no band's spins are split.", "The remaining notes are on the crystal's structure and ground state.", "Nearly all the compounds of Fr from which the hull is built are copies of like elements' compounds, so a missing competing phase is likelier than usual.", "The gap of a halide in r²SCAN+rVV10 is typically 25 to 35% too narrow, by our tests."], "structure": {"cell": {"a": 11.41}, "sites": [["Fr", "8c", 0.25, 0.25, 0.25], ["K", "4a", 0, 0, 0], ["Sc", "4b", 0.5, 0.5, 0.5], ["Br", "24e", 0.269, 0, 0]], "relaxed_in": "r²SCAN+rVV10", "starting_structure": "a guess, made by putting other elements into another crystal's structure, with its cell estimated from like compounds, by learned potentials and a fit to DFT's volumes"}, "values": {"r²SCAN_gap_without_the_coupling_eV": 3.71, "r²SCAN_gap_with_the_coupling_eV": 3.62, "valence_top_at": "Γ", "conduction_bottom_at": "X", "valence_spin_splitting_meV": 0, "valence_spin_splitting_coefficient_α_eV_Å": 0, "conduction_spin_splitting_meV": 0, "conduction_spin_splitting_coefficient_α_eV_Å": 0}, "ground_state": {"method": "r²SCAN+rVV10", "program": "dft", "energy_above_hull_meV_per_atom": 4, "magnetic_order": "none"}, "notes_on_the_results": {"notes": ["Without the coupling, the valence edge at Γ is a threefold level. With it, the second pair of levels there lies under 1 meV lower than the first, and the third 138 meV lower. The closest fit to one threefold level has a split-off energy of 138 meV. That doesn't count as a value, since without the coupling another level lies only 241 meV beyond it, and may be among those pairs.", "Without the coupling, the conduction edge at X has three levels within 287 meV. With it, the second pair of levels there lies 273 meV higher than the first, and the third 305 meV higher. The closest fit to one threefold level has a split-off energy of 46 meV. That doesn't count as a value, since unrelated levels can fit so small an energy by chance."]}, "run_times": {"this_property": ["r²SCAN single point, 2 runs (10 atoms): 9 s (3×3×3 k-mesh) and 14 s (5×5×5 k-mesh) on 4 vCPUs (Intel Xeon).", "r²SCAN single point with band energies, 2 runs (10 atoms, 3×3×3 k-mesh): 15 s (bands at 12 k-points) and 22 s (bands at 22 k-points) on 4 vCPUs (Intel Xeon).", "r²SCAN+SOC single point with band energies (10 atoms, 3×3×3 k-mesh, with a search for the band edges over many further k-points): 84 s on 16 vCPUs (Intel Xeon).", "Together these used 26 vCPU-minutes."]}}